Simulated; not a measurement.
{"formula": "ZnCrSiO5", "space_group": "P-1", "property": "relaxed structure and formation energy", "method": {"name": "r²SCAN+U (U = 1 eV on Cr)", "program": "dft", "known_error": "On oxides and halides with a U in our tests, it missed measured formation enthalpies by 0.03 eV per atom and volumes by 1% on average. Its competing phases and elements may have used any of our builds. Put on one zero, their energies agreed within 0.13 meV per atom in nine of ten, but about one magnetic run in fifty ended in another state."}, "notes": ["A learned potential took the relaxation's first steps, and DFT finished it. No distortion of lower symmetry was looked for, except any that an order of spins or orbitals brings, so the crystal may be unstable against one.", "The hull is built from a list of measured and predicted phases of these elements, in the same method. Most of those were relaxed by a learned potential and then loosely by DFT, which in a few left the potential's cell as it was.", "The energies of the metals with a U, and of O₂, F₂ and Cl₂, each have a shift that is fitted to measured formation enthalpies.", "A label such as Cr1 counts that element's sites, in the structure's order.", "The formation energy is relative to hcp Zn, Cr's fitted energy, diamond Si and O₂'s fitted energy.", "Our list of phases has no other structure of this formula, so none was compared.", "The relaxed crystal is itself among the listed phases, one from the Materials Project.", "r²SCAN+U can choose the wrong magnetic order, or give one to a crystal that really has none."], "caution": "Some of these results are doubtful; see the notes after them.", "structure": {"cell": {"a": 5.247, "b": 5.332, "c": 6.948, "alpha": 107.31, "beta": 107.8, "gamma": 98.52}, "sites": [["Zn", "2i", 0.2626, 0.6344, 0.2412], ["Cr", "1a", 0, 0, 0], ["Cr", "1b", 0, 0, 0.5], ["Si", "2i", 0.3206, 0.6314, 0.7471], ["O", "2i", 0.0868, 0.938, 0.256], ["O", "2i", 0.1305, 0.6715, 0.8958], ["O", "2i", 0.2278, 0.7483, 0.554], ["O", "2i", 0.32, 0.3082, 0.6546], ["O", "2i", 0.3495, 0.2483, 0.1063]], "relaxed_in": "r²SCAN+U (U = 1 eV on Cr)", "before_relaxation": {"source": "a calculated one from the Alexandria database", "space_group": "P-1", "cell": {"a": 5.342, "b": 5.419, "c": 7.08, "alpha": 107.64, "beta": 107.99, "gamma": 98.05}, "sites": [["Zn", "2i", 0.2618, 0.6321, 0.2441], ["Cr", "1a", 0, 0, 0], ["Cr", "1b", 0, 0, 0.5], ["Si", "2i", 0.3221, 0.6309, 0.7444], ["O", "2i", 0.0824, 0.9309, 0.2529], ["O", "2i", 0.1416, 0.6795, 0.8972], ["O", "2i", 0.2287, 0.7482, 0.5537], ["O", "2i", 0.3169, 0.3076, 0.6513], ["O", "2i", 0.3464, 0.2589, 0.1178]]}}, "values": {"formation_energy_eV_per_atom": -2.312, "energy_above_hull_meV_per_atom": 90, "band_gap_eV": 0.3, "gap_is_direct": false, "least_direct_gap_eV": 0.44, "density_g_per_cm3": 4.39, "volume_Å3_per_atom": 10.65, "magnetic_order": "ferromagnetic", "kind_of_order_is_decided_in_this_method": false, "net_moment_μB_per_formula_unit": 2.0, "dimensions_of_bonding": 3, "is_polar": false, "nearest_neighbours_Å": {"Si–O": 1.62, "Cr–O": 1.84, "Zn–O": 1.97}, "neighbours": {"Zn": "6 O at 1.97 to 2.36 Å", "Cr1 and Cr2": "6 O at 1.84 to 1.99 Å [CrO₆ octahedron, angles 83 to 97°]", "Si": "4 O (1 at 1.62, 2 at 1.63 and 1 at 1.65 Å) [SiO₄ tetrahedron, angles 97 to 113°]", "O1": "2 Cr at 1.84 Å and 1 Zn at 1.97 Å", "O2": "1 Si at 1.63 Å, 1 Cr at 1.99 Å and 2 Zn at 2.17 and 2.36 Å", "O3, O4 and O5": "1 Si at 1.62 to 1.65 Å, 1 Cr at 1.88 to 1.97 Å and 1 Zn at 2.03 to 2.17 Å"}, "shortest_distances_of_other_pairs_Å": {"Zn–Si": 2.77, "Zn–Cr": 3.03, "Cr–Si": 3.2, "Zn–Zn": 3.35, "Cr–Cr": 3.47, "Si–Si": 3.71}, "lowest_mixture_of_other_formulas": [{"formula": "SiO2", "space_group": "P3_221", "share_of_atoms": 0.312, "formation_energy_eV_per_atom": -3.12, "structure_is_from": "the Materials Project"}, {"formula": "ZnCr2O4", "space_group": "Fd-3m", "share_of_atoms": 0.292, "formation_energy_eV_per_atom": -2.261, "structure_is_from": "the Materials Project"}, {"formula": "ZnCrO4", "space_group": "Cmcm", "share_of_atoms": 0.25, "formation_energy_eV_per_atom": -1.701, "structure_is_from": "the Materials Project"}, {"formula": "Zn2SiO4", "space_group": "R-3", "share_of_atoms": 0.146, "formation_energy_eV_per_atom": -2.347, "structure_is_from": "the Materials Project"}], "energy_above_that_mixture_meV_per_atom": 90}, "notes_on_the_results": {"notes": ["Through its 6 O, Zn shares edges with 1 Zn, 3 Cr and 1 Si, and corners with 1 Cr and 3 Si. Through its 6 O, Cr1 shares edges with 4 Zn, and corners with 2 Cr (Cr–O–Cr 142°) and 4 Si. Through its 6 O, Cr2 shares edges with 2 Zn, and corners with 2 Zn, 2 Cr (Cr–O–Cr 142°) and 4 Si. Through its 4 O, Si shares an edge with 1 Zn, and corners with 3 Zn and 4 Cr.", "The magnetic order is undecided, since the lowest states are too close to rank with confidence.", "The gap depends on the order: in r²SCAN+U and on the same k-points, another state, with opposed spins and no net moment, has a gap that is 0.21 eV wider.", "Occupations of the d shells' natural orbitals, out of 1 for each spin, with U = 1 eV on Cr: Cr1, majority 0.97 × 2, 0.44, 0.40, 0.33 and minority 0.33, 0.29, 0.20, 0.12, 0.11; Cr2, majority 0.97 × 2, 0.43, 0.41, 0.34 and minority 0.32, 0.29, 0.20, 0.11 × 2.", "The electrons with a U may settle in several states, and this is the lowest that a search found in this cell.", "The band gap is indirect, from a point near k = (−0.04, 0.4, 0.31) to the zone-boundary point k = (0, 0.5, 0). At their nearest, the two edges' k-points lie 0.29 Å⁻¹ apart. Both edges of the gap belong to the majority spin. The least direct gap within one spin lies at the zone-boundary point k = (0, 0.5, 0). Here k is in the reciprocal axes of the conventional cell.", "In our tests on oxides of tetravalent or pentavalent Cr, so narrow a gap in r²SCAN with a U was typically a quarter of HSE06's. So it may be several times too narrow, though the only one that we could set against measurement was too wide."]}, "run_times": {"relaxation_and_ground_state": ["The learned potential PET-OMat, first guess at the structure, which DFT may not use (16 atoms): 8 s on 4 vCPUs (Intel Xeon).", "r²SCAN+U single point, 38 runs: from 7 s (16 atoms, 120 k-points, light settings) to 83 s (32 atoms, 140 k-points, spin-polarised) on 16 vCPUs (AMD EPYC), summing to 13 min.", "r²SCAN+U single point, 5 runs (16 atoms, 45 k-points, spin-polarised, light settings): 13 to 15 s each on 4 vCPUs (AMD EPYC), summing to 70 s.", "r²SCAN+U search for the lowest filling of the orbitals, 2 runs (16 atoms, 18 k-points, spin-polarised, light settings): 13 to 32 s each on 4 vCPUs (AMD EPYC).", "r²SCAN+U relaxation (16 atoms, 120 k-points, spin-polarised, 8 steps): 30 s on 16 vCPUs (AMD EPYC).", "r²SCAN+U single point with band energies, 3 runs (16 atoms, 280 k-points, spin-polarised): from 17 s (bands at 83 k-points) to 37 s (bands at 390 k-points) on 16 vCPUs (AMD EPYC), summing to 77 s.", "Together these used 4.0 vCPU-hours."]}}